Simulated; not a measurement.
{"material": "rutile TiO₂ with 1 Ba for Ti and 1 O vacancy in 16 formula units, in the lowest arrangement found, stress-free", "wanted": "its energy against competing phases", "series": ["rutile TiO₂ with 1 M for Ti and 1 O vacancy in 16 formula units, in the lowest arrangement found, stress-free: M changes", "rutile TiO₂ with n times 1 Ba for Ti and 1 O vacancy, in the lowest arrangement found, stress-free: the share changes", "rutile TiO₂ with 1 Ba for Ti in 16 formula units, made neutral, in the lowest arrangement found, stress-free: what makes it neutral changes"], "method": "Plane-wave PAW DFT in VASP 6.6.1 (a patched build, r10), at 0 K and without spin, in a neutral periodic cell, Ti₁₅BaO₃₁. It has a cutoff of 600 eV, mostly the GW potentials, a correction for Pulay stress, and 8 k-points, moved a quarter of a step off Γ. The learned potential PET-MAD relaxed all 8 distinct arrangements of the added and missing atoms. It then searched for distortions from 178 shaken starts, and PBEsol relaxed its lowest minimum. The arrangements had two searches, of which the second and longer favoured symmetric ones, and replaced the first only if PBEsol put it 3 meV per formula unit lower. Each functional relaxed the atoms and the lattice itself, and went on downhill wherever a vibration at Γ was unstable, alone or with a strain, whose stiffness was taken from the learned potential. So only distortions with this cell's period were tried. Each other phase has its own search and relaxations, in a cell and on a k-mesh of its own. The α-PbO₂-type and brookite cells had no test of their vibrations in DFT. HSE06's energies are for the r²SCAN+rVV10 structures, as PBEsol's on a fine k-mesh plus the hybrid's change from it on a coarse one.", "definitions": "A formula unit is that of the undoped host, TiO₂, with its share of any added or missing atoms. Energies have no zero-point or thermal part, and no surfaces. A cell's framework is the bonds of the cations on Ti's sites, up to 1.3 times each one's mean length. The cell counts as its phase while it keeps most of the ideal framework's bonds, gains few others, and keeps roughly its shape, so it may be tilted, distorted, or rebuilt around a dopant. Coordinations are Hoppe's effective ones.", "known_errors": ["Against measurements, where the first method is judged by marks that were set beforehand.", "The enthalpy from undoped rutile to anatase, brookite and α-PbO₂-type TiO₂, in r²SCAN+rVV10, PBEsol, the LDA and HSE06: 3 changes are off by 169%, 287%, 240% and 305% of their mean size (mark 50%); the sign is right in 0, 0, 0 and 0 of 3 (mark 100%). That misses.", "Every method here puts undoped anatase, brookite and α-PbO₂-type TiO₂ below rutile, though all three are measured to lie above it.", "In four cases, finer k-meshes moved these energies by up to 1.5 meV per formula unit (6% of that difference), and HSE06's by up to 4 meV (1% of that one).", "A doped cell is one arrangement, and not an average over them. So the arrangement, and the cell's shape, can decide the sign of a change, and of a trend with the share.", "The learned potential slightly favours polar forms. Of the first 135 cells that were searched again from another seed, two ended lower, by 1 and 4 meV per formula unit. "], "doubts": ["Some of these results are doubtful; see the notes after them."], "the anatase phase's energy over the rutile one's, in meV per formula unit": {"r²SCAN+rVV10": -1.8, "PBEsol": -50.5, "LDA": -28.3, "HSE06": -82.8, "methods_agree_on_the_sign": "yes"}, "the α-PbO₂-type phase's energy over the rutile one's, in meV per formula unit": {"r²SCAN+rVV10": -48.6, "PBEsol": -37.5, "LDA": -47.3, "HSE06": -35.1, "methods_agree_on_the_sign": "yes"}, "the brookite phase's energy over the rutile one's, in meV per formula unit": {"r²SCAN+rVV10": -40.7, "PBEsol": -56.7, "LDA": -54.5, "HSE06": -64.9, "methods_agree_on_the_sign": "yes"}, "changes": {"from": "rutile TiO₂, stress-free", "the anatase phase's energy over the rutile one's, in meV per formula unit": {"r²SCAN+rVV10": 2.5, "PBEsol": 12.3, "LDA": 6.3, "HSE06": 8.5, "methods_agree_on_the_sign": "yes"}, "the α-PbO₂-type phase's energy over the rutile one's, in meV per formula unit": {"r²SCAN+rVV10": -22.0, "PBEsol": -15.1, "LDA": -18.8, "HSE06": -28.9, "methods_agree_on_the_sign": "yes"}, "the brookite phase's energy over the rutile one's, in meV per formula unit": {"r²SCAN+rVV10": -25.0, "PBEsol": -15.4, "LDA": -23.1, "HSE06": -24.1, "methods_agree_on_the_sign": "yes"}}, "each_phase_in_r²SCAN+rVV10": {"rutile": {"space_group": "P1", "a_b_c_A": [4.58, 4.706, 2.978], "volume_per_formula_unit_A3": 32.08, "mean_bond_A_and_coordination": {"Ti": [1.927, 5.2], "Ba": [2.776, 9.9]}, "framework's_bonds": {"ideal": 93, "lost": 3, "new": 12}, "largest_shift_from_an_ideal_site_A": 1.93, "HSE06_gap_eV": 3.76}, "anatase": {"space_group": "P1", "a_b_c_A": [3.775, 3.815, 9.677], "volume_per_formula_unit_A3": 34.82, "mean_bond_A_and_coordination": {"Ti": [1.933, 5.6], "Ba": [2.635, 6.6]}, "framework's_bonds": {"ideal": 93, "lost": 1, "new": 6}, "largest_shift_from_an_ideal_site_A": 1.31, "HSE06_gap_eV": 3.75}, "α-PbO₂-type": {"space_group": "P1", "a_b_c_A": [4.588, 5.505, 4.994], "volume_per_formula_unit_A3": 31.53, "mean_bond_A_and_coordination": {"Ti": [1.923, 5.2], "Ba": [2.699, 8.5]}, "framework's_bonds": {"ideal": 93, "lost": 2, "new": 9}, "largest_shift_from_an_ideal_site_A": 1.23, "HSE06_gap_eV": 4.09}, "brookite": {"space_group": "P1", "a_b_c_A": [9.314, 5.46, 5.156], "volume_per_formula_unit_A3": 32.78, "mean_bond_A_and_coordination": {"Ti": [1.931, 5.4], "Ba": [2.622, 6.8]}, "framework's_bonds": {"ideal": 93, "lost": 0, "new": 7}, "largest_shift_from_an_ideal_site_A": 1.18, "HSE06_gap_eV": 4.11}}, "notes_on_the_results": {"doubts": ["The rutile cell is partly rebuilt, since its framework has 12 bonds that the ideal phase lacks.", "The anatase cell is partly rebuilt, since its framework has 6 bonds that the ideal phase lacks.", "The α-PbO₂-type cell is partly rebuilt, since its framework has 9 bonds that the ideal phase lacks.", "The brookite cell is partly rebuilt, since its framework has 7 bonds that the ideal phase lacks."]}, "run_times": ["a search with the learned potential PET-MAD, 4 runs (47 atoms): 282 to 364 s each on 16 vCPUs (AMD EPYC, Intel Xeon).", "a search with the learned potential PET-MAD, 4 runs (47 atoms): 370 to 574 s each on 32 vCPUs (AMD EPYC, Intel Xeon).", "PBEsol relaxation in VASP, 11 runs (47 atoms): 150 to 675 s each on 32 vCPUs (AMD EPYC, Intel Xeon).", "PBEsol forces on displaced atoms in VASP, 34 runs (47 atoms): 1,145 to 4,106 s each on 32 vCPUs (AMD EPYC, Intel Xeon).", "r²SCAN+rVV10 relaxation in VASP, 5 runs (47 atoms): 536 to 1,879 s each on 32 vCPUs (AMD EPYC).", "PBEsol permittivity and Born charges by perturbation theory in VASP, 3 runs (47 atoms): 1,556 to 5,174 s each on 32 vCPUs (AMD EPYC).", "r²SCAN+rVV10 forces on displaced atoms in VASP, 22 runs (47 atoms): 1,028 to 3,565 s each on 32 vCPUs (AMD EPYC, Intel Xeon).", "r²SCAN+rVV10 relaxation under constant forces in VASP, 2 runs (47 atoms): 1,916 to 3,046 s each on 32 vCPUs (AMD EPYC).", "r²SCAN+rVV10 levels on a fine mesh in VASP (47 atoms): 1,453 s on 32 vCPUs (Intel Xeon).", "PBEsol relaxation under constant forces in VASP, 2 runs (47 atoms): 542 to 872 s each on 32 vCPUs (AMD EPYC).", "PBEsol levels on a fine mesh in VASP, 5 runs (47 atoms): 499 to 1,027 s each on 32 vCPUs (AMD EPYC, Intel Xeon).", "LDA relaxation in VASP, 5 runs (47 atoms): 132 to 1,215 s each on 32 vCPUs (AMD EPYC, Intel Xeon).", "LDA forces on displaced atoms in VASP, 10 runs (47 atoms): 269 to 3,449 s each on 32 vCPUs (AMD EPYC, Intel Xeon).", "LDA permittivity and Born charges by perturbation theory in VASP (47 atoms): 3,378 s on 32 vCPUs (AMD EPYC).", "LDA relaxation under constant forces in VASP, 2 runs (47 atoms): 595 to 810 s each on 32 vCPUs (AMD EPYC, Intel Xeon).", "LDA levels on a fine mesh in VASP (47 atoms): 898 s on 32 vCPUs (AMD EPYC).", "HSE06 single point in VASP, 4 runs (47 atoms): 1,019 to 1,908 s each on 32 vCPUs (AMD EPYC, Intel Xeon).", "dielectric-dependent hybrid single point in VASP (47 atoms): 1,736 s on 32 vCPUs (AMD EPYC)."]}